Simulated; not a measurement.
{"step": "MoO(OH)Cl2* → MoO2Cl2* + H*", "face": "Mo₅Si₃(110)", "about": "Part of a network of reactions for the thermal atomic layer deposition of Mo5Si3 on itself. The slab was cut from the crystal at rev-vdW-DF2's lattice (a = 9.661, c = 4.905 Å), and is 6.8 Å thick, with its lowest 39% of atoms held and Si outermost. In rev-vdW-DF2 it had the lowest surface energy of 18 endings of 3 low-index faces that aren't polar, each in its smallest cell, at chemical potentials midway between those of the film's equilibria with its two neighbouring solids. In rev-vdW-DF2's tests of this slab with Cl, CO and an adatom, a finer k-mesh than the energies' moved an energy of adsorption by up to 0.01 eV (0.7%), a wider cell (where the site was the same) by 0.010 eV (0.5%), and more held layers by 0.11 eV (5.8%), where the percentages are of those energies' mean size.", "method": "Plane-wave PAW DFT in our DFT code. rev-vdW-DF2 made the structures and vibrations, from starts that learned potentials proposed, and r²SCAN+rVV10, optB88-vdW and RPBE are single points on those structures. optB88-vdW is close kin to rev-vdW-DF2, so their agreement shows little, and RPBE has no dispersion, so it binds large fragments too weakly. A star marks what is adsorbed. Each fragment is alone in its cell on a clean face, where a film that grows is crowded and rough. Energies are electronic, with no zero-point energy unless they say so. The slab is Mo30Si24, with its lowest 21 atoms held, in a cell of 1.01 nm² by 22.5 Å, with a dipole correction. Its k-mesh is 2×2 shifted for structures and 3×3 for energies, which are extrapolated from a Gaussian smearing of 0.2 eV. Each energy had a search for lower electronic states. rev-vdW-DF2's also tested for a magnet, and the other methods have spin only where it found one. Wavenumbers are with the slab held still, so by the reduced mass the stretch of a bond to one of its atoms is too low, by up to about half where that atom is much the lighter. Reactants and products are each at their lowest found, and apart, from runs that aren't among those timed here. For a metal complex that any cycle doses, a whole silane, H2, O2, O3 and N2O, that is only among the forms in which it lands from the gas. Atoms count as bonded within 1.22 times the sum of their covalent radii plus 0.1 Å, and hollows of different stacking aren't told apart.", "search": "The learned potential PET-MAD began 18 scans and 40 guesses with the bonds half made, and refined the lowest, which it also tried at 24 other places. Another learned potential climbed from 32 copies of the lowest tops. A second search began from a low pose of MoO(OH)Cl2* that DFT had relaxed, and DFT also tried pulling that apart. DFT tried 3 of the lowest paths, and a lower one may exist. Moves between sites and conformers are taken to be faster than the step. One calculator jumped between all these structures, which is the likely cause of any warning on its trajectory's energy.", "known_errors": ["Against 15 barriers of small molecules on Ru, Rh, Ir and NiAl, derived from measurements (three are those of functionals that match molecular beams, one of them RPBE), the mean absolute error was 0.41 eV (46% of the mean size) in rev-vdW-DF2, 0.50 (55%) in r²SCAN+rVV10, 0.35 (39%) in optB88-vdW and 0.16 (18%) in RPBE. On average rev-vdW-DF2 put the 7 from the gas 0.56 eV (77%) too low, the 5 splittings on the surface 0.29 eV (31%) too low and the 3 recombinations 0.28 eV (22%) too high. In rev-vdW-DF2, 29 differences between them of over 0.2 eV (0.87 on average) were 58% off, and 86% had the right sign. So rev-vdW-DF2 missed our pass mark (0.2 eV and 25%, with differences under 50% off and 85% right in sign). RPBE met it. Trends between faces are barely tested. No measured case had a halogen, a precursor or a large ligand, or was on Mo or a silicide.", "In all 26 whole reactions that were checked against tabulated enthalpies (of metal halides, carbonyls and RuO₄), all four methods put the way from the gaseous precursor to the film too far uphill, by a mean 1.6 to 1.9 eV a molecule (47% to 57% of the mean size). Their spread doesn't show this error, and how it's shared among the steps is unknown.", "A random 162 steps were searched again on PET-MAD alone, about three times as hard and from another seed. In rev-vdW-DF2 its top was over 0.1 eV lower (about 14% of a typical barrier) in 24, and that much higher in 11. Only 10 of the lower ones were converged saddles that lead to the products, and those were at most 0.5 eV lower.", "As a test of the program alone, VASP made r²SCAN+rVV10 single points on the same structures for 1099 steps of smaller fragments without spin. Its barriers differed from our DFT code's by a mean 0.004 eV (0.6% of their mean size), and by at most 0.03."], "outcome": "The top is a saddle that was converged on DFT's forces, with a negative curvature along its mode. DFT relaxations from its two sides gave the structures before and after it. Those could stop at 0.05 eV/Å, so either may be a shelf and no true minimum.", "top_above_the_reactants_eV": {"r²SCAN+rVV10": 1.52, "optB88-vdW": 1.45, "RPBE": 1.44}, "reaction_energy_eV": {"rev-vdW-DF2": 0.15, "r²SCAN+rVV10": 0.17, "optB88-vdW": 0.18, "RPBE": 0.45, "range": "0.30 eV, 126% of their mean size (0.03 eV without RPBE)", "signs": "agree"}, "rates": {"about": "By transition-state theory, at kT/h over the highest in free energy of the top and the two sides, with no tunnelling, diffusion or count of equivalent paths. Where two fragments meet, a constant is per site, and is to be multiplied by both coverages. The adsorbate's atoms vibrate harmonically on a rigid slab, with imaginary modes and those under 50 cm⁻¹ raised to that, which understates the entropy of what is loosely bound.", "°C": [200, 300, 400], "forward": {"rev-vdW-DF2_zero_point_change_to_the_top_eV": -0.19, "rev-vdW-DF2_prefactor_over_the_top_at_300_°C_per_s": "8.7e+12", "log10_rate_constant_per_s": {"rev-vdW-DF2": [-0.1, 2.2, 3.9], "r²SCAN+rVV10": [-1.3, 1.3, 3.0], "optB88-vdW": [-0.6, 1.9, 3.6], "RPBE": [-0.4, 2.0, 3.7], "range": [1.2, 0.9, 0.9], "range_without_RPBE": [1.2, 0.9, 0.9]}}, "backward": {"rev-vdW-DF2_zero_point_change_to_the_top_eV": -0.1, "rev-vdW-DF2_prefactor_over_the_top_at_300_°C_per_s": "7.4e+13", "log10_rate_constant_per_s": {"rev-vdW-DF2": [1.5, 3.7, 5.3], "r²SCAN+rVV10": [0.5, 2.9, 4.6], "optB88-vdW": [1.3, 3.6, 5.2], "RPBE": [4.3, 6.0, 7.3], "range": [3.8, 3.1, 2.7], "range_without_RPBE": [1.0, 0.8, 0.7]}}}, "in_rev-vdW-DF2": {"apart": {"MoO(OH)Cl2*": "Mo to 3 Mo and 3 Si; Cl to 2 Mo; O to 1 Si; O to 2 Mo", "MoO2Cl2*": "Mo to 3 Mo and 3 Si; Cl to 2 Mo (×2); O to 1 Si (×2)", "H*": "H to 2 Mo"}, "along_the_path": {"before": {"parting_O4–H5_Å": 0.98, "bonded": "Mo to 3 Mo and 3 Si; Cl to 2 Mo; O to 1 Si; O to 2 Mo"}, "top": {"eV_against_the_top_on_the_structures_mesh": 0.0, "parting_O4–H5_Å": 1.44, "bonded": "Mo to 3 Mo and 3 Si; Cl to 2 Mo; O to 1 Si; H to 1 Si; O to 2 Mo"}, "after": {"eV_against_the_top_on_the_structures_mesh": -0.98, "parting_O4–H5_Å": 2.73, "bonded": "Mo to 3 Mo and 3 Si; Cl to 2 Mo; O to 1 Si; H to 1 Mo and 1 Si; O to 2 Mo"}}, "at_the_top": {"bonds_to_the_slab_Å": {"Mo1–Si(s)": [2.42, 2.48, 2.6], "Mo1–Mo(s)": [2.9, 2.99, 3.26], "Cl2–Mo(s)": [2.49, 2.52], "O4–Si(s)": [1.67], "H5–Si(s)": [1.88], "O6–Mo(s)": [1.99, 2.03]}, "own_bonds_Å": {"Mo1–Cl3": 2.3, "Mo1–O4": 2.2, "Mo1–O6": 2.19}, "bader_charge_e": -2.32, "bader_charges_e": {"Mo1": 0.98, "Cl2": -0.54, "Cl3": -0.48, "O4": -1.28, "H5": 0.04, "O6": -1.05}, "work_function_eV": {"clean": 4.92, "with_it": 5.68}, "d_band_centre_of_the_bonded_atoms_when_clean_eV": -0.34, "largest_move_of_a_slab_atom_Å": 0.25, "wavenumbers_cm-1": "1390i 46 87 100 124 162 167 192 240 258 262 336 369 434 506 555 686 1181", "structure_Å": "Mo1 0.00 0.00 0.84; Cl2 0.89 -2.98 1.22; Cl3 -0.73 0.34 2.99; O4 2.00 0.52 1.60; H5 2.08 1.88 1.14; O6 -2.15 -0.01 0.41; Mo(s) 0.77 0.51 -2.00; Si(s) -0.73 -1.42 -1.06; Mo(s) -1.79 1.43 -0.92; Mo(s) 1.87 -2.04 -0.87; Si(s) 2.43 0.32 -0.01; Si(s) 0.60 2.20 0.03; Mo(s) 0.03 -3.98 -0.93; Mo(s) -3.57 -0.64 -0.90"}}, "run_times": ["a search for a fragment's poses with the learned potential PET-MAD (60 atoms): 692 s on 16 vCPUs (AMD EPYC).", "a search for a step's saddles with the learned potential PET-MAD, 2 runs (60 atoms): 497 to 641 s each on 16 vCPUs (AMD EPYC).", "rev-vdW-DF2 search for a saddle and its ends in our DFT code, with the learned potential PET-MAD choosing the steps, 5 runs (60 atoms): 486 to 1,286 s each on 16 vCPUs (AMD EPYC, Intel Xeon).", "rev-vdW-DF2 relaxation of a slab in our DFT code (54 atoms): 20 s on 16 vCPUs (AMD EPYC).", "rev-vdW-DF2 single point on a slab in our DFT code, with a search for lower electronic states, 3 runs (54 to 60 atoms): 14 to 196 s each on 16 vCPUs (AMD EPYC, Intel Xeon).", "r²SCAN+rVV10 single point on a slab in our DFT code, with a search for lower electronic states, 2 runs (54 to 60 atoms): 105 to 200 s each on 16 vCPUs (Intel Xeon).", "optB88-vdW single point on a slab in our DFT code, with a search for lower electronic states, 2 runs (54 to 60 atoms): 19 to 32 s each on 16 vCPUs (AMD EPYC).", "RPBE single point on a slab in our DFT code, with a search for lower electronic states, 2 runs (54 to 60 atoms): 16 to 23 s each on 16 vCPUs (AMD EPYC).", "searches for saddles and their ends with a learned potential, and not DFT (60 atoms): 30 s on one shared H100.", "rev-vdW-DF2 force constants of an adsorbate by finite differences in our DFT code (60 atoms): 775 s on 16 vCPUs (Intel Xeon)."]}